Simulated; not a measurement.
{"formula": "K2Sb2TeSe3", "space_group": "P1", "property": "relaxed structure and formation energy", "method": {"name": "r²SCAN+rVV10", "program": "dft"}, "notes": ["A learned potential took the relaxation's first steps, and DFT finished it. No distortion of lower symmetry was looked for, except any that an order of spins or orbitals brings, so the crystal may be unstable against one.", "The values with spin–orbit coupling rest on a further run, with no atom moved. All the others leave it out.", "The hull is built from a list of measured and predicted phases of these elements, in the same method. Most of those were relaxed by a learned potential and then loosely by DFT, which in a few left the potential's cell as it was.", "A label such as K1 counts that element's sites, in the structure's order.", "Our list of phases has no other structure of this formula, so none was compared.", "The gap in r²SCAN+rVV10 is typically 20 to 30% too narrow, by our tests."], "structure": {"cell": {"a": 6.496, "b": 6.709, "c": 7.331, "alpha": 113.27, "beta": 108.16, "gamma": 93.73}, "sites": [["K", "1a", 0, 0, 0], ["K", "1a", 0.3014, 0.7066, 0.4965], ["Sb", "1a", 0.5766, 0.4582, 0.0351], ["Sb", "1a", 0.7418, 0.272, 0.5069], ["Te", "1a", 0.3274, 0.2303, 0.5499], ["Se", "1a", 0.5228, 0.0788, 0.0461], ["Se", "1a", 0.7992, 0.6493, 0.4971], ["Se", "1a", 0.9461, 0.4856, 0.9753]], "relaxed_in": "r²SCAN+rVV10", "before_relaxation": {"source": "a calculated one from the Open Quantum Materials Database", "space_group": "P1", "cell": {"a": 6.599, "b": 6.967, "c": 7.473, "alpha": 111.73, "beta": 109.62, "gamma": 94.06}, "sites": [["K", "1a", 0, 0, 0], ["K", "1a", 0.2949, 0.7142, 0.5135], ["Sb", "1a", 0.5741, 0.4492, 0.0311], ["Sb", "1a", 0.7502, 0.2951, 0.5229], ["Te", "1a", 0.3322, 0.2304, 0.5512], ["Se", "1a", 0.5323, 0.0899, 0.0622], ["Se", "1a", 0.7854, 0.6554, 0.4971], ["Se", "1a", 0.9472, 0.4894, 0.9839]]}}, "values": {"formation_energy_eV_per_atom": -0.745, "energy_above_hull_meV_per_atom": 18, "cohesive_energy_eV_per_atom": 3.0, "band_gap_eV": 1.25, "gap_is_direct": false, "least_direct_gap_eV": 1.34, "density_g_per_cm3": 4.18, "volume_Å3_per_atom": 34.04, "magnetic_order": "none", "formation_energy_with_spin_orbit_eV_per_atom": -0.74, "band_gap_with_spin_orbit_eV": 1.18, "least_direct_gap_with_spin_orbit_eV": 1.24, "dimensions_of_bonding": 3, "is_polar": true, "nearest_neighbours_Å": {"Sb–Se": 2.57, "Sb–Te": 2.81, "K–Se": 3.25}, "neighbours": {"K1": "5 Se at 3.25 to 3.37 Å and 1 Te at 3.53 Å [KSe₅Te octahedron, angles 73 to 102°]", "K2": "4 Se at 3.26 to 3.54 Å and 2 Te at 3.36 and 3.38 Å [KSe₄Te₂ octahedron, angles 71 to 108°]", "Sb1": "3 Se (2 at 2.58 and 1 at 2.91 Å, the nearest two 103° apart) and 1 Te at 3.07 Å [SbSe₃Te, with angles of 86 to 176°]", "Sb2": "3 Se (1 at 2.57, 1 at 2.90 and 1 at 2.94 Å) and 1 Te at 2.81 Å [SbSe₃Te, with angles of 87 to 177°]", "Te": "2 Sb at 2.81 and 3.07 Å and 3 K (1 at 3.36, 1 at 3.38 and 1 at 3.53 Å)", "Se1, Se2 and Se3": "2 Sb (1 at 2.57 to 2.58 and 1 at 2.90 to 2.94 Å) (93 to 95° apart) and 3 K at 3.25 to 3.54 Å"}, "shortest_distances_of_other_pairs_Å": {"Sb–Sb": 3.99}, "lowest_mixture_of_other_formulas": [{"formula": "KSbSe2", "space_group": "P-1", "share_of_atoms": 0.75, "formation_energy_eV_per_atom": -0.814, "structure_is_from": "the Materials Project"}, {"formula": "KSbTe2", "space_group": "R-3m", "share_of_atoms": 0.25, "formation_energy_eV_per_atom": -0.611, "structure_is_by_analogy": true}], "energy_above_that_mixture_meV_per_atom": 18}, "notes_on_the_results": {"notes": ["Through its 1 Te and 3 Se, each Sb shares edges with 2 Sb. That count leaves out K.", "The formation energy is relative to bcc K, rhombohedral Sb, trigonal Te and trigonal Se.", "No moments survive from a start with parallel spins.", "The band gap is indirect, from the zone-boundary point k = (0.5, −0.5, 0) to a point near k = (0.48, 0.45, −0.64). The least direct gap lies at a point near k = (0.48, −0.53, 0.16). Here k is in the reciprocal axes of the conventional cell."], "on_the_method": {"known_error": "On compounds with a large volume per atom in our tests, it missed measured formation enthalpies by 0.06 eV per atom and volumes by 1.7% on average. Its competing phases and elements may have used any of our builds. Put on one zero, their energies agreed within 0.13 meV per atom in nine of ten, but about one magnetic run in fifty ended in another state."}}, "run_times": {"relaxation_and_ground_state": ["The learned potential PET-MAD, first guess at the structure, which DFT may not use (8 atoms): 9 s on 4 vCPUs (AMD EPYC).", "r²SCAN+rVV10 single point, 2 runs (8 atoms): 15 s (3×3×3 k-mesh) and 40 s (36 k-points, spin-polarised) on 4 vCPUs (Intel Xeon).", "r²SCAN+rVV10 single point (8 atoms, 150 k-points): 16 s on 16 vCPUs (Intel Xeon).", "r²SCAN+rVV10 relaxation (8 atoms, 36 k-points, 12 steps): 20 s on 16 vCPUs (Intel Xeon).", "r²SCAN+rVV10 single point with band energies, 2 runs (8 atoms, 36 k-points): 12 s (bands at 155 k-points) and 12 s (bands at 74 k-points) on 16 vCPUs (Intel Xeon).", "r²SCAN+rVV10 single point with band energies, 2 runs (8 atoms, 36 k-points): 18 s (bands at 10 k-points) and 35 s (bands at 45 k-points) on 4 vCPUs (Intel Xeon).", "r²SCAN+rVV10+SOC single point with band energies (8 atoms, 3×3×3 k-mesh, bands at 16 k-points): 11 s on 16 vCPUs (Intel Xeon).", "Together these used 27 vCPU-minutes."]}}